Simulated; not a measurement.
{"formula": "Cu9S8", "space_group": "Fm-3m", "property": "plasma frequency and Fermi velocity", "method": {"name": "r²SCAN", "program": "The DFT code and BoltzTraP2 26.3.1", "known_error": "In our tests on 28 metals, its plasma frequencies missed the measured ones by 13% in the median and were mostly too high, most of all in the magnets Fe and FeSn, at 1.7 and 2.6 times the measured."}, "notes": ["BoltzTraP2 interpolated the bands from 73 irreducible k-points. The sums over the Fermi surface are at 300 K, without spin–orbit coupling. The plasma frequency is Drude's, unscreened. All electrons are taken to have one mean free path λ, which isn't calculated. Correlations that make electrons heavier are left out."], "caution": "The crystal's structure or ground state is in some doubt; see the notes after the results.", "values": {"plasma_frequency_eV": 3.13, "rms_fermi_velocity_1e5_m_per_s": 2.54, "resistivity_times_mean_free_path_1e-16_ohm_m2": 13.7}, "structure": {"cell": {"a": 10.4}, "sites": [["Cu", "4a", 0, 0, 0], ["Cu", "32f", 0.3711, 0.3711, 0.3711], ["S", "8c", 0.25, 0.25, 0.25], ["S", "24e", 0.2441, 0, 0]], "relaxed_in": "r²SCAN", "starting_structure": "a calculated one from the Open Quantum Materials Database"}, "ground_state": {"method": "r²SCAN", "program": "dft", "energy_above_hull_meV_per_atom": 61, "magnetic_order": "none"}, "notes_on_the_results": {"notes": ["On their own k-mesh, these sums have 0.96 states per eV and atom at the Fermi level.", "The remaining notes are on the crystal's structure and ground state.", "Another structure of this formula, one built by analogy with a form of Cu₉Se₈, in space group R3m, lies 47 meV per atom below the crystal."]}, "run_times": {"this_property": ["r²SCAN single point with band energies (17 atoms, 6×6×6 k-mesh, bands at 20 k-points): 13 s on 4 vCPUs (Intel Xeon).", "r²SCAN single point with band energies, 4 runs (17 atoms, 6×6×6 k-mesh): from 9 s (bands at 35 k-points) to 33 s (bands at 320 k-points) on 16 vCPUs (Intel Xeon), summing to 74 s.", "BoltzTraP2, band interpolation and Boltzmann transport, 3 runs (17 atoms, 11 bands): from 3 s (20 irreducible k-points) to 3 s (73 irreducible k-points) on 4 vCPUs (AMD EPYC), summing to 9 s.", "Together these used 21 vCPU-minutes."]}}